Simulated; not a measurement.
{"step": "Mo(HCl)(NH)Cl* → Mo(NH)Cl* + HCl*", "face": "β-Mo₂N(001)", "about": "Part of a network of reactions for the thermal atomic layer deposition of Mo2N on itself. The slab was cut from the crystal at rev-vdW-DF2's lattice (a = 4.244, c = 7.987 Å), and is 10.3 Å thick, with its lowest 67% of atoms held and Mo and N outermost. In rev-vdW-DF2 it had the lowest surface energy of 12 endings with the film's own formula, of 8 low-index faces that aren't polar, each in its smallest cell. In rev-vdW-DF2's tests of this slab with Cl, CO and an adatom, a finer k-mesh than the energies' moved an energy of adsorption by up to 0.03 eV (1.3%), a wider cell (where the site was the same) by 0.01 eV (0.4%), and more held layers by 0.01 eV (0.6%), where the percentages are of those energies' mean size. In rev-vdW-DF2 3.5% of the bulk crystal's phonon modes are imaginary, down to 125i cm⁻¹, so it may distort, though this slab didn't. By that functional's static energies this ending would take up more N wherever the film is stable, so a lone fragment here binds to a face that would probably be partly covered. Vibrations are taken on a rigid slab, so by the reduced mass the stretch of a bond to one of its N, other than H's, can be a quarter or more too low. The film is taken to be this form of the crystal, though it may grow in another, or be amorphous.", "method": "Plane-wave PAW DFT in our DFT code. rev-vdW-DF2 made the structures and vibrations, from starts that learned potentials proposed, and r²SCAN+rVV10, optB88-vdW and RPBE are single points on those structures. optB88-vdW is close kin to rev-vdW-DF2, so their agreement shows little, and RPBE has no dispersion, so it binds large fragments too weakly. A star marks what is adsorbed. Each fragment is alone in its cell on a clean face, where a film that grows is crowded and rough. Energies are electronic, with no zero-point energy unless they say so. The slab is Mo72N36, with its lowest 72 atoms held, in a cell of 1.08 nm² by 27.5 Å, with a dipole correction. Its k-mesh is 2×2 shifted for structures and 3×3 shifted for energies, which are extrapolated from a Gaussian smearing of 0.2 eV. Each energy had a search for lower electronic states. rev-vdW-DF2's also tested for a magnet, and the other methods have spin only where it found one. Wavenumbers are with the slab held still, so by the reduced mass the stretch of a bond to one of its atoms is too low, by up to about half where that atom is much the lighter. Reactants and products are each at their lowest found, and apart, from runs that aren't among those timed here. Atoms count as bonded within 1.22 times the sum of their covalent radii plus 0.1 Å, and hollows of different stacking aren't told apart.", "search": "The learned potential PET-MAD began 18 scans and 40 guesses with the bonds half made, and refined the lowest, which it also tried at 24 other places. Another learned potential climbed from 32 copies of the lowest tops. DFT tried 3 of the lowest paths, and a lower one may exist. Moves between sites and conformers are taken to be faster than the step. One calculator jumped between all these structures, which is the likely cause of any warning on its trajectory's energy.", "known_errors": ["Against 15 barriers of small molecules on Ru, Rh, Ir and NiAl, derived from measurements (three are those of functionals that match molecular beams, one of them RPBE), the mean absolute error was 0.41 eV (46% of the mean size) in rev-vdW-DF2, 0.50 (55%) in r²SCAN+rVV10, 0.35 (39%) in optB88-vdW and 0.16 (18%) in RPBE. On average rev-vdW-DF2 put the 7 from the gas 0.56 eV (77%) too low, the 5 splittings on the surface 0.29 eV (31%) too low and the 3 recombinations 0.28 eV (22%) too high. In rev-vdW-DF2, 29 differences between them of over 0.2 eV (0.87 on average) were 58% off, and 86% had the right sign. So rev-vdW-DF2 missed our pass mark (0.2 eV and 25%, with differences under 50% off and 85% right in sign). RPBE met it. Trends between faces are barely tested. No measured case had a halogen, a precursor or a large ligand, or was on Mo or a silicide.", "In all 26 whole reactions that were checked against tabulated enthalpies (of metal halides, carbonyls and RuO₄), all four methods put the way from the gaseous precursor to the film too far uphill, by a mean 1.6 to 1.9 eV a molecule (47% to 57% of the mean size). Their spread doesn't show this error, and how it's shared among the steps is unknown.", "A random 162 steps were searched again on PET-MAD alone, about three times as hard and from another seed. In rev-vdW-DF2 its top was over 0.1 eV lower (about 14% of a typical barrier) in 24, and that much higher in 11. Only 10 of the lower ones were converged saddles that lead to the products, and those were at most 0.5 eV lower.", "As a test of the program alone, VASP made r²SCAN+rVV10 single points on the same structures for 1099 steps of smaller fragments without spin. Its barriers differed from our DFT code's by a mean 0.004 eV (0.6% of their mean size), and by at most 0.03."], "outcome": "On the lowest proposed path DFT couldn't converge this step's saddle, so the barrier is only an estimate, which may be too high or too low. The top is no stationary point: DFT relaxed it with its reacting coordinates held where PET-MAD's path was highest, and with springs on any other bond within the adsorbate that was about to part. ", "reaction_energy_eV": {"rev-vdW-DF2": -0.08, "r²SCAN+rVV10": -0.06, "optB88-vdW": -0.09, "RPBE": 0.05, "range": "0.14 eV, of values near zero (0.03 eV without RPBE)", "signs": "differ, but only by RPBE's"}, "in_rev-vdW-DF2": {"apart": {"Mo(HCl)(NH)Cl*": "Mo to 4 Mo; Cl to 1 Mo; N to 1 Mo", "Mo(NH)Cl*": "Mo to 4 Mo; Cl to 1 Mo; N to 1 Mo", "HCl*": "Cl to 1 Mo"}, "at_the_top": {"bonds_to_the_slab_Å": {"Mo1–Mo(s)": [2.61, 2.74, 2.79, 2.89], "Cl4–Mo(s)": [2.52], "N5–Mo(s)": [2.04]}, "own_bonds_Å": {"Cl2–H3": 1.37, "Mo1–Cl4": 2.38, "Mo1–N5": 1.86, "N5–H6": 1.02}, "bader_charge_e": -0.77, "bader_charges_e": {"Mo1": 0.76, "Cl2": -0.38, "H3": 0.19, "Cl4": -0.57, "N5": -1.16, "H6": 0.39}, "work_function_eV": {"clean": 4.15, "with_it": 4.44}, "d_band_centre_of_the_bonded_atoms_when_clean_eV": -0.3, "largest_move_of_a_slab_atom_Å": 0.18, "wavenumbers_cm-1": "28i 28 52 93 108 116 182 186 226 318 412 432 450 454 659 734 1799 3403", "structure_Å": "Mo1 0.00 0.00 1.60; Cl2 1.87 -2.11 3.58; H3 1.55 -1.70 2.31; Cl4 1.58 1.66 2.24; N5 -1.35 -1.28 1.77; H6 -1.81 -1.79 2.53; Mo(s) -1.53 -1.42 -0.26; Mo(s) 1.51 1.60 -0.28; Mo(s) -1.40 1.49 -0.22; Mo(s) 1.37 -1.31 -0.19"}}, "notes": ["In RPBE the top lies below the reactants or the products, so the barrier is only the rise to the higher of those."], "run_times": ["a search for a fragment's poses with the learned potential PET-MAD (114 atoms): 1,086 s on 16 vCPUs (AMD EPYC).", "a search for a step's saddles with the learned potential PET-MAD (114 atoms): 2,330 s on 16 vCPUs (Intel Xeon).", "rev-vdW-DF2 search for a saddle and its ends in our DFT code, with the learned potential PET-MAD choosing the steps, 2 runs (114 atoms): 1,171 to 8,014 s each on 16 vCPUs (AMD EPYC, Intel Xeon).", "rev-vdW-DF2 relaxation of a slab in our DFT code (108 atoms): 56 s on 16 vCPUs (AMD EPYC).", "rev-vdW-DF2 single point on a slab in our DFT code, with a search for lower electronic states, 3 runs (108 to 114 atoms): 31 to 1,487 s each on 16 vCPUs (AMD EPYC, Intel Xeon).", "r²SCAN+rVV10 single point on a slab in our DFT code, with a search for lower electronic states, 2 runs (108 to 114 atoms): 227 to 494 s each on 16 vCPUs (AMD EPYC, Intel Xeon).", "optB88-vdW single point on a slab in our DFT code, with a search for lower electronic states, 2 runs (108 to 114 atoms): 95 to 112 s each on 16 vCPUs (Intel Xeon).", "RPBE single point on a slab in our DFT code, with a search for lower electronic states, 2 runs (108 to 114 atoms): 63 to 122 s each on 16 vCPUs (AMD EPYC, Intel Xeon).", "searches for saddles and their ends with a learned potential, and not DFT (114 atoms): 41 s on one shared H100.", "rev-vdW-DF2 force constants of an adsorbate by finite differences in our DFT code (114 atoms): 1,333 s on 16 vCPUs (Intel Xeon)."]}